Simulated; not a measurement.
{"fragment": "Al(acac)(CH3)", "formula": "AlC6H10O2", "abbreviations": {"acac": "acetylacetonate, C5H7O2"}, "face": "η₂-CuAl(001)", "about": "Part of a network of reactions for the thermal atomic layer deposition of CuAl on itself. The slab was cut from the crystal at rev-vdW-DF2's lattice (a = 12.064, b = 4.085, c = 6.914 Å), and is 11.3 Å thick, with its lowest 70% of atoms held and Al and Cu outermost. That cell is monoclinic, with β = 124.9°. In rev-vdW-DF2 it had the lowest surface energy of 43 endings of 6 low-index faces that aren't polar, each in its smallest cell, at chemical potentials midway between those of the film's equilibria with its two neighbouring solids. In rev-vdW-DF2's tests of this slab with Cl, CO and an adatom, a finer k-mesh than the energies' moved an energy of adsorption by up to 0.02 eV (1.6%), a wider cell (where the site was the same) by 0.01 eV (1.1%), and more held layers by 0.05 eV (3.6%), where the percentages are of those energies' mean size. The film is taken to be this form of the crystal, though it may grow in another, or be amorphous.", "method": "Plane-wave PAW DFT. rev-vdW-DF2 made the structures and vibrations, from starts that learned potentials proposed, and r²SCAN+rVV10, optB88-vdW and RPBE are single points on those structures. optB88-vdW is close kin to rev-vdW-DF2, so their agreement shows little, and RPBE has no dispersion, so it binds large fragments too weakly. A star marks what is adsorbed. Each fragment is alone in its cell on a clean face, where a film that grows is crowded and rough. Energies are electronic, with no zero-point energy unless they say so. The slab is Al60Cu55, with its lowest 80 atoms held, in a cell of 1.23 nm² by 30 Å, with a dipole correction. Its k-mesh is 2×2 shifted for structures and 3×3 shifted for energies, which are extrapolated from a Gaussian smearing of 0.2 eV. Each energy had a search for lower electronic states. rev-vdW-DF2's also tested for a magnet, and the other methods have spin only where it found one. Free molecules and solids were relaxed in rev-vdW-DF2 too, in cells and meshes of their own, and each method has one cutoff for them and the slab. Atoms count as bonded within 1.22 times the sum of their covalent radii plus 0.1 Å, and hollows of different stacking aren't told apart. Wavenumbers are with the slab held still, so by the reduced mass the stretch of a bond to one of its atoms is too low, by up to about half where that atom is much the lighter.", "search": "The learned potential PET-MAD relaxed 112 starts, which were made by docking it at random sites. It then tried 96 changes to the lowest. Another learned potential relaxed 144 more starts. DFT relaxed 5 of the proposed structures.", "known_errors": ["Against 9 binding energies of H, O and small molecules on Ru, Rh and Ir, derived from measurements, the mean absolute error was 0.33 eV (29% of the mean size) in rev-vdW-DF2, 0.49 (43%) in r²SCAN+rVV10, 0.33 (29%) in optB88-vdW and 0.29 (25%) in RPBE. In rev-vdW-DF2, all of them were too strong. RPBE's error is mostly that of NH₃ and two alkanes, which it binds too weakly or not at all. In rev-vdW-DF2, 7 differences between them of over 0.2 eV (0.61 on average) were 25% off, and 100% had the right sign. So rev-vdW-DF2 missed our pass mark (0.2 eV and 25%, with differences under 50% off and 85% right in sign). Trends between faces are barely tested. No measured case had a halogen, a precursor or a large ligand, or was on Mo or a compound.", "In all 26 whole reactions that were checked against tabulated enthalpies (of metal halides, carbonyls and RuO₄), all four methods put the way from the gaseous precursor to the film too far uphill, by a mean 1.6 to 1.9 eV a molecule (47% to 57% of the mean size). Their spread doesn't show this error, and how it's shared among the steps is unknown.", "A random 75 early fragments were searched again, about three times as hard and from another seed. In rev-vdW-DF2 that found a state over 0.1 eV lower (3% of a mean formation energy) in 6 of them, by at most 0.8 eV. The larger ones among them had had about 50 to 65 starts on PET-MAD, where later ones have 112."], "first_starts_that_became_something_else_on_PET-MAD": {"Al(acac)* + CH3*": 4, "Al(cyclo[C(CH3)(O)C(CH3)(O)CH])(CH3)*": 2}, "formation_energy_eV": {"reaction": "Al(solid) + 6 CH4(g) + 2 H2O(g) → Al(acac)(CH3)* + 9 H2(g)", "rev-vdW-DF2": 1.96, "r²SCAN+rVV10": 2.5, "optB88-vdW": 1.44, "RPBE": 4.51, "range": "3.07 eV, 118% of their mean size (1.06 eV without RPBE)", "signs": "agree"}, "in_rev-vdW-DF2": {"bonded": "Al to 2 Al and 1 Cu; O to 1 Al (×2); C to 1 Al", "bonds_to_the_slab_Å": {"Al1–Cu(s)": [2.4], "Al1–Al(s)": [2.86, 2.9], "O11–Al(s)": [1.88], "C14–Al(s)": [2.11], "O19–Al(s)": [1.91]}, "own_bonds_Å": {"Al1–C2": 1.96, "C6–C10": 1.49, "Al1–O11": 1.88, "C10–O11": 1.4, "C10–C12": 1.35, "C12–C14": 1.49, "C14–C15": 1.52, "Al1–O19": 1.86, "C14–O19": 1.5}, "bader_charge_e": -1.06, "bader_charges_e": {"Al1": 2.22, "C2": -0.71, "C6": 0.04, "C10": 0.4, "O11": -1.47, "C12": -0.06, "C14": -0.13, "C15": 0.03, "O19": -1.42}, "work_function_eV": {"clean": 4.09, "with_it": 3.87}, "d_band_centre_of_the_bonded_atoms_when_clean_eV": -3.45, "largest_move_of_a_slab_atom_Å": 0.46, "poses_and_their_eV_above_it_on_the_structures_mesh": [["Al to 2 Al and 1 Cu; O to 1 Al (×2); C to 1 Al", 0.0], ["Al to 1 Al and 1 Cu; C to 1 Al; O to 1 Al (×2)", 0.09], ["Al to 1 Al and 1 Cu; O to 1 Al (×2); C to 1 Al", 0.11], ["Al to 1 Al and 1 Cu; C to 1 Al (×2); O to 1 Al", 0.41], ["Al to 3 Al and 1 Cu; C to 1 Al and 1 Cu; O to 1 Al (×2)", 0.48]], "structure_Å": "Al1 0.00 0.00 2.14; C2 -0.55 -0.69 3.89; H3 -1.63 -0.57 4.04; H4 -0.04 -0.16 4.70; H5 -0.32 -1.76 3.99; C6 3.74 0.45 3.44; H7 4.24 1.24 4.01; H8 4.45 0.04 2.70; H9 3.48 -0.38 4.13; C10 2.53 0.97 2.75; O11 1.87 0.02 1.96; C12 2.00 2.21 2.83; H13 2.53 2.92 3.46; C14 0.86 2.78 2.07; C15 0.27 3.97 2.79; H16 -0.13 3.67 3.78; H17 -0.56 4.41 2.22; H18 1.03 4.76 2.94; O19 -0.28 1.82 1.87; Cu(s) -0.45 -0.68 -0.12; Al(s) 2.05 -0.42 0.14; Al(s) -1.28 1.72 0.25; Al(s) 1.74 3.22 0.20"}, "run_times": ["a search for a fragment's poses with the learned potential PET-MAD (134 atoms): 1,528 s on 16 vCPUs (Intel Xeon).", "relaxations with a learned potential, and not DFT (134 atoms): 29 s on one shared H100.", "rev-vdW-DF2 relaxation of a slab, 6 runs (115 to 134 atoms): 109 to 916 s each on 16 vCPUs (AMD EPYC, Intel Xeon).", "rev-vdW-DF2 single point on a slab, with a search for lower electronic states, 4 runs (115 to 134 atoms): 36 to 601 s each on 16 vCPUs (AMD EPYC, Intel Xeon).", "r²SCAN+rVV10 single point on a slab, with a search for lower electronic states, 2 runs (115 to 134 atoms): 228 to 872 s each on 16 vCPUs (AMD EPYC, Intel Xeon).", "optB88-vdW single point on a slab, with a search for lower electronic states, 2 runs (115 to 134 atoms): 135 to 157 s each on 16 vCPUs (Intel Xeon).", "RPBE single point on a slab, with a search for lower electronic states, 2 runs (115 to 134 atoms): 72 to 85 s each on 16 vCPUs (AMD EPYC, Intel Xeon).", "rev-vdW-DF2 force constants of an adsorbate by finite differences in the DFT code, 4 runs (134 atoms): 626 to 992 s each on 16 vCPUs (AMD EPYC, Intel Xeon)."]}